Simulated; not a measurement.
{"formula": "ZrTiZnAl", "space_group": "P4mm", "property": "magnetic moments under pressure", "method": {"name": "r²SCAN, from cells of slightly less and more volume with the shape and atoms relaxed, at 0 K", "program": "dft", "known_error": "In our tests of r²SCAN on three strongly magnetic metals, the net moment's fall with pressure was within 12% of the measured one in two of them, but three times too small in YFe₂, and in 29 crystals whose d ln m/d ln V was 1 or more, another meta-GGA found no magnetic order in half, and typically differed by a factor of two in the rest."}, "notes": ["The remaining notes are on the crystal's structure and ground state.", "r²SCAN can give a metal moments that are too large, or that the real one lacks, and can choose the wrong order."], "caution": "The crystal's structure or ground state is in some doubt; see the notes after the results.", "values": {"log_moment_slope_with_log_volume": 1.05, "hydrostatic_bulk_modulus_GPa": 110}, "structure": {"cell": {"a": 2.947, "c": 7.969}, "sites": [["Zr", "1a", 0, 0, 0], ["Ti", "1a", 0, 0, 0.4916], ["Zn", "1b", 0.5, 0.5, 0.2584], ["Al", "1b", 0.5, 0.5, 0.7344]], "relaxed_in": "r²SCAN", "starting_structure": "a calculated one from the Alexandria database"}, "ground_state": {"method": "r²SCAN", "program": "dft", "energy_above_hull_meV_per_atom": 70, "magnetic_order": "ferromagnetic", "kind_of_order_is_decided_in_this_method": false}, "notes_on_the_results": {"notes": ["With 2% less and more volume (steps of 0.02 in ln V), and the shape and atoms relaxed, in the same magnetic order, the pressure changes by +2.28 and −2.10 GPa, which is a bulk modulus of 110 GPa. Each 1% of volume changes a by 0.33% and c by 0.33%.", "The integral of the spin density's size, which is 0.28 μB per atom, changes by −2.07% when squeezed and by +2.13% when stretched, so d ln m/d ln V is 1.05. The net moment changes by −0.018 and +0.019 μB per formula unit.", "The remaining notes are on the crystal's structure and ground state.", "The magnetic order is undecided, since the lowest states are too close to rank with confidence."]}, "run_times": {"this_property": ["r²SCAN relaxation in a fixed cell, 7 runs (4 atoms, 2,904 k-points, spin-polarised): from 19 s (1 step) to 38 s (3 steps) on 16 vCPUs (Intel Xeon), summing to 3.3 min."]}}